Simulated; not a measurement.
{"formula": "Y2ScGaC", "space_group": "P4/mmm", "property": "relaxed structure and formation energy", "method": {"name": "r²SCAN", "program": "dft", "known_error": "On alloys and other crystals with few anions or none in our tests, it missed measured formation enthalpies by 0.05 eV per atom and volumes by 1.5% on average. Its competing phases and elements may have used any of our builds. Put on one zero, their energies agreed within 0.13 meV per atom in nine of ten, but about one magnetic run in fifty ended in another state."}, "notes": ["A learned potential took the relaxation's first steps, and DFT finished it. No distortion of lower symmetry was looked for, except any that an order of spins or orbitals brings, so the crystal may be unstable against one.", "The hull is built from a list of measured and predicted phases of these elements, in the same method. Most of those were relaxed by a learned potential and then loosely by DFT, which in a few left the potential's cell as it was.", "In our tests the cohesive energies of 22 transition metals missed by 0.4 eV per atom on average, and a compound carries its elements' errors in proportion.", "The states at the Fermi level are averaged over about 0.1 eV.", "Our list of phases has no other structure of this formula, so none was compared."], "values": {"formation_energy_eV_per_atom": -0.651, "energy_above_hull_meV_per_atom": 19, "cohesive_energy_eV_per_atom": 5.19, "band_gap_eV": 0.0, "states_at_fermi_level_per_eV_per_atom": 0.13, "unenhanced_sommerfeld_coefficient_mJ_per_K2_per_mol_of_atoms": 0.3, "density_g_per_cm3": 4.77, "volume_Å3_per_atom": 21.19, "magnetic_order": "none", "dimensions_of_bonding": 3, "is_polar": false, "nearest_neighbours_Å": {"Sc–C": 2.25, "Y–C": 2.43, "Y–Ga": 3.31}, "neighbours": {"Y": "2 C at 2.43 Å (180° apart), 4 Sc at 3.31 Å, 4 Ga at 3.31 Å and 4 Y at 3.43 Å", "Sc": "2 C at 2.25 Å (180° apart), 8 Y at 3.31 Å and 4 Ga at 3.43 Å", "Ga": "8 Y at 3.31 Å and 4 Sc at 3.43 Å [cuboctahedron]", "C": "2 Sc at 2.25 Å and 4 Y at 2.43 Å [CSc₂Y₄ octahedron]"}, "lowest_mixture_of_other_formulas": [{"formula": "Y3GaC", "space_group": "Imma", "share_of_atoms": 0.667, "formation_energy_eV_per_atom": -0.612, "structure_is_by_analogy": true}, {"formula": "Sc3GaC", "space_group": "Pm-3m", "share_of_atoms": 0.333, "formation_energy_eV_per_atom": -0.786, "structure_is_from": "the Materials Project"}], "energy_above_that_mixture_meV_per_atom": 19}, "structure": {"cell": {"a": 4.85, "c": 4.504}, "sites": [["Y", "2e", 0, 0.5, 0.5], ["Sc", "1a", 0, 0, 0], ["Ga", "1c", 0.5, 0.5, 0], ["C", "1b", 0, 0, 0.5]], "relaxed_in": "r²SCAN", "before_relaxation": {"source": "a calculated one from the Alexandria database", "space_group": "P4/mmm", "cell": {"a": 4.872, "c": 4.508}, "sites": [["Y", "2e", 0, 0.5, 0.5], ["Sc", "1a", 0, 0, 0], ["Ga", "1c", 0.5, 0.5, 0], ["C", "1b", 0, 0, 0.5]]}}, "notes_on_the_results": {"notes": ["The formation energy is relative to hcp Y (ferromagnetic in r²SCAN, unlike the real metal; the moments lower that metal by about 40 meV per Y atom), hcp Sc (ferromagnetic in r²SCAN, unlike the real metal; the moments lower that metal by about 40 meV per Sc atom), α-Ga and graphite.", "No lower state came from starting with parallel spins.", "It has no gap, as the valence and conduction bands overlap, by at least 0.24 eV."]}, "run_times": {"relaxation_and_ground_state": ["The learned potential PET-MAD, first guess at the structure, which DFT may not use (5 atoms): 20 s on 4 vCPUs (AMD EPYC).", "r²SCAN single point, 5 runs (5 atoms): from 4 s (288 k-points, light settings) to 6 s (288 k-points, spin-polarised, light settings) on 4 vCPUs (Intel Xeon), summing to 27 s.", "r²SCAN relaxation (5 atoms, 360 k-points, 4 steps): 6 s on 4 vCPUs (Intel Xeon).", "r²SCAN single point with band energies, 3 runs (5 atoms, 384 k-points): from 4 s (bands at 6 k-points) to 8 s (bands at 207 k-points) on 4 vCPUs (Intel Xeon), summing to 17 s.", "r²SCAN single point with band energies (5 atoms, 384 k-points, bands at 631 k-points): 8 s on 16 vCPUs (Intel Xeon).", "Together these used 6.8 vCPU-minutes."]}}